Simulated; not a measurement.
{"formula": "Mo2Ir3B5", "space_group": "Imm2", "property": "surface energy and work function", "of": {"face": "(0 1 1)", "terminations": ["B, with Ir at 0.29 Å, B at 0.62 Å and B at 0.82 Å beneath it as cut", "Mo, with B at 0.32 Å, Ir at 0.69 Å, B at 1.05 Å, Mo at 1.36 Å and Ir at 2.51 Å beneath it as cut"]}, "method": {"name": "r²SCAN on a slab", "program": "dft", "known_error": "In our r²SCAN tests, work functions were 0.2 eV too low on average and up to 0.7 (37 faces of 16 crystals), and five elements' mean surface energies within 21% of measurement; compounds' are untested."}, "notes": ["The surface stress is rough: in our test on one face of a metal, it went from 0.8 to 1.9 N/m with the mesh and the thickness.", "The cut breaks 21.2 Mo–B (2.21 to 2.86 Å), 17.0 Mo–Ir (2.90 Å), 12.7 Ir–B (2.16 to 2.19 Å), 8.5 Ir–Ir (2.78 Å) and 4.2 B–B (1.87 Å) bonds per nm², for the two new faces together.", "The slab's two sides differ, so its energy and stress are their means, and any pair of numbers is in the order of the terminations.", "The slab is bare and stoichiometric. A learned potential (PET-OMat) chose its cut and starting positions, from which r²SCAN relaxed it, with its middle held. A reconstruction may have been missed, and no other thickness was tried.", "The values leave out spin–orbit coupling."], "structure": {"cell": {"a": 2.884, "b": 15.646, "c": 4.699}, "sites": [["Mo", "4d", 0, 0.3484, 0], ["Ir", "2a", 0, 0, 0.4976], ["Ir", "4d", 0, 0.0941, -0.0009], ["B", "2b", 0, 0.5, 0.3402], ["B", "4d", 0, 0.2202, 0.1979], ["B", "4d", 0, 0.2211, 0.8007]], "relaxed_in": "r²SCAN", "starting_structure": "a calculated one, made by putting other elements into a structure from the Materials Project or the Crystallography Open Database and relaxing it with the learned potential PET-OMat", "slab": {"atoms": 30, "thickness_A": 13.5, "surface_cell": {"a": 2.88, "b": 8.29, "gamma": 80.0}}}, "values": {"mean_surface_energy_J_per_m2": 3.16, "work_function_eV": [5.38, 4.66], "mean_tensile_surface_stress_averaged_over_directions_N_per_m": 1.0, "outer_atoms_move_out_from_slab_middle_A": [{"B": -0.56}, {"Mo": -0.22}]}, "ground_state": {"method": "r²SCAN", "program": "dft", "energy_above_hull_meV_per_atom": 0, "magnetic_order": "none"}, "notes_on_the_results": {"notes": ["Another cut of this face gives 3.23 J/m², as the mean of its two sides."]}, "run_times": {"this_property": ["The learned potential PET-OMat, first guess at the structure, which DFT may not use (10 atoms): 8 s on 4 vCPUs (AMD EPYC).", "The learned potential PET-OMat, screening and relaxations of candidate slabs, 4 runs (at most 112 atoms): from 36 s (1 face) to 5.3 min (13 faces) on 16 vCPUs, summing to 8.4 min.", "r²SCAN relaxation in a fixed cell, 6 runs (cell with vacuum): from 22 s (20 atoms, 104 k-points, 6 steps) to 2.4 min (30 atoms, 65 k-points, 8 steps) on 16 vCPUs, summing to 9.0 min.", "r²SCAN single point, 10 runs: from 21 s (20 atoms, 228 k-points, cell with vacuum) to 86 s (30 atoms, 114 k-points, cell with vacuum) on 16 vCPUs, summing to 9.1 min.", "Together these used 7.1 vCPU-hours.", "These runs were for 6 cuts of its faces together."]}}